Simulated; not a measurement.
{"series": "Ions by the loss of Cl from HfClₙ(OH), in the gas", "what_changes": "the number of Cl ligands, n", "about": "These values are gathered from the members' own records, and the series may have further members that aren't given here. A pair of members is compared in the methods that have both. The methods disagree on it if two put it in opposite orders, each by more than any stated margin, and it's otherwise too close to tell if one is within that margin. Signs are counted likewise. A percentage is null where the mean size is within the margin. Agreement between methods doesn't show that they're right.", "quantities": [{"quantity": "the threshold at 0 K of dissociative attachment, with the electron on what is lost, in eV", "methods_and_checks": ["A threshold is the least energy that an electron has to bring for the parts at rest, with no barrier or resonance calculated, and a negative one means that the step gives out energy. Single points in PySCF, in a triple-zeta basis with diffuse functions (quadruple zeta for CCSD(T)), on ωB97X-D3(BJ) structures, with a shared spin–orbit shift and, unless the value is vertical, zero-point energy. A member may never have been made. Each ion has the lowest form that any start reached. Other isomers weren't searched for, and may lie lower. Thresholds of attachment aren't checked against measurements."], "members": [{"member": "e⁻ + HfCl(OH) → Hf(OH) + Cl⁻", "ωB97M-V": 1.62, "PBE0-D3(BJ)": 1.57, "r²SCAN-D4": 1.7, "B2GP-PLYP-D3(BJ)": 1.73, "CCSD(T)": 1.67}, {"member": "e⁻ + HfCl2(OH) → HfCl(OH) + Cl⁻", "ωB97M-V": 1.45, "PBE0-D3(BJ)": 1.79, "r²SCAN-D4": 1.86, "B2GP-PLYP-D3(BJ)": 1.63, "CCSD(T)": 1.47}, {"member": "e⁻ + HfCl3(OH) → HfCl2(OH) + Cl⁻", "ωB97M-V": 1.7, "PBE0-D3(BJ)": 1.7, "r²SCAN-D4": 1.7, "B2GP-PLYP-D3(BJ)": 1.78, "CCSD(T)": 1.72}], "agreement": {"margin": 0.05, "all methods": {"on_each_member's_sign": {"agree": 3, "disagree": 0}, "on_each_pair's_order": {"agree": 0, "disagree": 2, "too_close_to_tell": 1}}, "PBE0-D3(BJ) against ωB97M-V": {"on_each_member's_sign": {"agree": 3, "disagree": 0}, "on_each_pair's_order": {"agree": 1, "disagree": 2}, "mean_difference": 0.0967, "mean_absolute_difference_as_percent_of_the_mean_size": 8.2, "mean_absolute_difference_in_changes_between_members_as_percent_of_their_mean_size": 156.0}, "r²SCAN-D4 against ωB97M-V": {"on_each_member's_sign": {"agree": 3, "disagree": 0}, "on_each_pair's_order": {"agree": 0, "disagree": 2, "too_close_to_tell": 1}, "mean_difference": 0.163, "mean_absolute_difference_as_percent_of_the_mean_size": 10.3, "mean_absolute_difference_in_changes_between_members_as_percent_of_their_mean_size": 164.0}, "B2GP-PLYP-D3(BJ) against ωB97M-V": {"on_each_member's_sign": {"agree": 3, "disagree": 0}, "on_each_pair's_order": {"agree": 2, "disagree": 0, "too_close_to_tell": 1}, "mean_difference": 0.123, "mean_absolute_difference_as_percent_of_the_mean_size": 7.8, "mean_absolute_difference_in_changes_between_members_as_percent_of_their_mean_size": 40.0}, "CCSD(T) against ωB97M-V": {"on_each_member's_sign": {"agree": 3, "disagree": 0}, "on_each_pair's_order": {"agree": 2, "disagree": 0, "too_close_to_tell": 1}, "mean_difference": 0.03, "mean_absolute_difference_as_percent_of_the_mean_size": 1.9, "mean_absolute_difference_in_changes_between_members_as_percent_of_their_mean_size": 12.0}}}, {"quantity": "the threshold at 0 K of dissociative ionisation, in eV", "methods_and_checks": ["A threshold is the least energy that an electron has to bring for the parts at rest, with no barrier or resonance calculated, and a negative one means that the step gives out energy. Single points in PySCF, in a triple-zeta basis with diffuse functions (quadruple zeta for CCSD(T)), on ωB97X-D3(BJ) structures, with a shared spin–orbit shift and, unless the value is vertical, zero-point energy. A member may never have been made. Each ion has the lowest form that any start reached. Other isomers weren't searched for, and may lie lower. The check that follows covers only the members that are marked as within it. On 16 measured thresholds of dissociative ionisation (of halomethanes, three hydrides and three carbonyls), ωB97M-V is off by a mean of 0.25 eV (2.1%), which passes the limit of 3% that was set beforehand, as do its trends."], "members": [{"member": "e⁻ + HfCl(OH) → Hf(OH)⁺ + Cl + 2 e⁻", "note": "In ωB97M-V, Hf(OH)⁺ is a mixture of spins (⟨S²⟩ is 0.22, against 0.00 for a pure singlet), and no energy is corrected for that.", "ωB97M-V": 11.62, "PBE0-D3(BJ)": 11.51, "r²SCAN-D4": 11.65, "B2GP-PLYP-D3(BJ)": 11.68, "CCSD(T)": 11.69}, {"member": "e⁻ + HfCl2(OH) → HfCl(OH)⁺ + Cl + 2 e⁻", "ωB97M-V": 12.22, "PBE0-D3(BJ)": 12.15, "r²SCAN-D4": 12.28, "B2GP-PLYP-D3(BJ)": 12.19, "CCSD(T)": 12.22}, {"member": "e⁻ + HfCl3(OH) → HfCl2(OH)⁺ + Cl + 2 e⁻", "ωB97M-V": 12.62, "PBE0-D3(BJ)": 12.55, "r²SCAN-D4": 12.64, "B2GP-PLYP-D3(BJ)": 12.63, "CCSD(T)": 12.62}], "agreement": {"margin": 0.05, "all methods": {"on_each_member's_sign": {"agree": 3, "disagree": 0}, "on_each_pair's_order": {"agree": 3, "disagree": 0}}, "PBE0-D3(BJ) against ωB97M-V": {"on_each_member's_sign": {"agree": 3, "disagree": 0}, "on_each_pair's_order": {"agree": 3, "disagree": 0}, "mean_difference": -0.0833, "mean_absolute_difference_as_percent_of_the_mean_size": 0.7, "mean_absolute_difference_in_changes_between_members_as_percent_of_their_mean_size": 4.0}, "r²SCAN-D4 against ωB97M-V": {"on_each_member's_sign": {"agree": 3, "disagree": 0}, "on_each_pair's_order": {"agree": 3, "disagree": 0}, "mean_difference": 0.0367, "mean_absolute_difference_as_percent_of_the_mean_size": 0.3, "mean_absolute_difference_in_changes_between_members_as_percent_of_their_mean_size": 4.0}, "B2GP-PLYP-D3(BJ) against ωB97M-V": {"on_each_member's_sign": {"agree": 3, "disagree": 0}, "on_each_pair's_order": {"agree": 3, "disagree": 0}, "mean_difference": 0.0133, "mean_absolute_difference_as_percent_of_the_mean_size": 0.3, "mean_absolute_difference_in_changes_between_members_as_percent_of_their_mean_size": 9.0}, "CCSD(T) against ωB97M-V": {"on_each_member's_sign": {"agree": 3, "disagree": 0}, "on_each_pair's_order": {"agree": 3, "disagree": 0}, "mean_difference": 0.0233, "mean_absolute_difference_as_percent_of_the_mean_size": 0.2, "mean_absolute_difference_in_changes_between_members_as_percent_of_their_mean_size": 7.0}}}, {"quantity": "the threshold at 0 K of dissociative attachment, with the electron on what remains, in eV", "methods_and_checks": ["A threshold is the least energy that an electron has to bring for the parts at rest, with no barrier or resonance calculated, and a negative one means that the step gives out energy. Single points in PySCF, in a triple-zeta basis with diffuse functions (quadruple zeta for CCSD(T)), on ωB97X-D3(BJ) structures, with a shared spin–orbit shift and, unless the value is vertical, zero-point energy. A member may never have been made. Each ion has the lowest form that any start reached. Other isomers weren't searched for, and may lie lower. Thresholds of attachment aren't checked against measurements."], "members": [{"member": "e⁻ + HfCl(OH) → Hf(OH)⁻ + Cl", "note": "In ωB97M-V, Hf(OH)⁻ slid away from the electronic state that it started in.", "ωB97M-V": 5.36, "PBE0-D3(BJ)": 5.0, "r²SCAN-D4": 5.08, "B2GP-PLYP-D3(BJ)": 5.36, "CCSD(T)": 5.24}, {"member": "e⁻ + HfCl2(OH) → HfCl(OH)⁻ + Cl", "ωB97M-V": 4.35, "PBE0-D3(BJ)": 4.46, "r²SCAN-D4": 4.66, "B2GP-PLYP-D3(BJ)": 4.39, "CCSD(T)": 4.27}, {"member": "e⁻ + HfCl3(OH) → HfCl2(OH)⁻ + Cl", "ωB97M-V": 4.23, "PBE0-D3(BJ)": 4.26, "r²SCAN-D4": 4.4, "B2GP-PLYP-D3(BJ)": 4.23, "CCSD(T)": 4.08}], "agreement": {"margin": 0.05, "all methods": {"on_each_member's_sign": {"agree": 3, "disagree": 0}, "on_each_pair's_order": {"agree": 3, "disagree": 0}}, "PBE0-D3(BJ) against ωB97M-V": {"on_each_member's_sign": {"agree": 3, "disagree": 0}, "on_each_pair's_order": {"agree": 3, "disagree": 0}, "mean_difference": -0.0733, "mean_absolute_difference_as_percent_of_the_mean_size": 3.6, "mean_absolute_difference_in_changes_between_members_as_percent_of_their_mean_size": 41.6}, "r²SCAN-D4 against ωB97M-V": {"on_each_member's_sign": {"agree": 3, "disagree": 0}, "on_each_pair's_order": {"agree": 3, "disagree": 0}, "mean_difference": 0.0667, "mean_absolute_difference_as_percent_of_the_mean_size": 5.5, "mean_absolute_difference_in_changes_between_members_as_percent_of_their_mean_size": 52.2}, "B2GP-PLYP-D3(BJ) against ωB97M-V": {"on_each_member's_sign": {"agree": 3, "disagree": 0}, "on_each_pair's_order": {"agree": 3, "disagree": 0}, "mean_difference": 0.0133, "mean_absolute_difference_as_percent_of_the_mean_size": 0.3, "mean_absolute_difference_in_changes_between_members_as_percent_of_their_mean_size": 3.5}, "CCSD(T) against ωB97M-V": {"on_each_member's_sign": {"agree": 3, "disagree": 0}, "on_each_pair's_order": {"agree": 3, "disagree": 0}, "mean_difference": -0.117, "mean_absolute_difference_as_percent_of_the_mean_size": 2.5, "mean_absolute_difference_in_changes_between_members_as_percent_of_their_mean_size": 6.2}}}]}